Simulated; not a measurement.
{"formula": "SrNiF5", "space_group": "C2/c", "property": "lattice thermal conductivity", "of": {"temperature_K": 300}, "method": {"name": "harmonic phonons by finite displacements in r²SCAN+U", "program": "Our DFT code for the forces and phonopy 4.13 for the interpolation, with our own scripts for the force constants and sums", "known_error": "In our tests of r²SCAN, 11 of 136 crystals with a measured structure had an imaginary mode, and in 7 crystals whose lowest mode was at 20i to 73i cm⁻¹, VASP's lay within 9 cm⁻¹ of it."}, "notes": ["The remaining notes are on the crystal's structure and ground state.", "In our tests on five chlorides and bromides, the gap in r²SCAN with a U was up to 1.5 eV too narrow. We have tested no fluoride, whose gap may be several eV too narrow.", "r²SCAN+U can choose the wrong magnetic order, or give one to a crystal that really has none."], "caution": "Some of these results are doubtful; see the notes after them.", "values": {"conductivity_W_per_m_K": null}, "structure": {"cell": {"a": 9.234, "b": 6.414, "c": 7.973, "beta": 115.95}, "sites": [["Sr", "4e", 0, 0.4496, 0.25], ["Ni", "4a", 0, 0, 0], ["F", "4e", 0, 0.0619, 0.25], ["F", "8f", 0.0154, 0.2833, 0.977], ["F", "8f", 0.2134, 0.0221, 0.6105]], "relaxed_in": "r²SCAN+U (U = 2.4 eV on Ni)", "starting_structure": "a calculated one, made by putting other elements into a structure from the Materials Project or the Crystallography Open Database and relaxing it with the learned potential PET-OMat"}, "ground_state": {"method": "r²SCAN+U", "program": "our DFT code", "energy_above_hull_meV_per_atom": 31, "magnetic_order": "antiferromagnetic"}, "notes_on_the_results": {"notes": ["No conductivity was calculated, since the Boltzmann equation needs every phonon to be real.", "There are imaginary modes at 2 of the 6 wavevectors that were calculated. The lowest calculated mode is 23i cm⁻¹ at Γ. It has 99% of its kinetic energy on F. F moves furthest. So the crystal would probably distort at 0 K, unless zero-point motion prevents it. Heat can make such a structure stable, which harmonic phonons can't show.", "The remaining notes are on the crystal's structure and ground state.", "The crystal lies 31 meV per atom above another structure of this formula, one built by analogy with a form of BaMnF₅, in space group P2_12_12_1."]}, "run_times": {"this_property": ["Our DFT code, r²SCAN+U single point, 107 runs (spin-polarised): from 23 s (14 atoms, 128 k-points) to 2.5 min (28 atoms, 64 k-points) on 16 vCPUs, summing to 98 min.", "Our DFT code, PBEsol+U single point, 4 runs (14 atoms, spin-polarised): from 10 s (30 k-points, light settings) to 16 s (48 k-points) on 4 vCPUs (AMD EPYC), summing to 55 s.", "Our DFT code, PBEsol+U single point (14 atoms, 189 k-points, spin-polarised): 19 s on 16 vCPUs (AMD EPYC).", "Our DFT code, PBEsol+U search for the lowest filling of the orbitals, 2 runs (14 atoms, 15 k-points, spin-polarised, light settings): 7 to 17 s each on 4 vCPUs (AMD EPYC).", "Our DFT code, PBEsol+U relaxation (14 atoms, 48 k-points, spin-polarised, 7 steps): 19 s on 16 vCPUs (AMD EPYC).", "Our DFT code, PBEsol+U single point with band energies, 3 runs (14 atoms, 189 k-points, spin-polarised): from 20 s (bands at 34 k-points) to 24 s (bands at 190 k-points) on 16 vCPUs (AMD EPYC), summing to 67 s.", "Our DFT code, PBEsol+U DFPT permittivity and Born charges with their ground state (14 atoms, 75 k-points, further k-points of its own for the field's response, spin-polarised): 79 s on 16 vCPUs (AMD EPYC).", "phonopy, phonon spectrum and thermal properties from given force constants (14 atoms): 7 s on 4 vCPUs (AMD EPYC).", "phonopy, phonon density of states from given force constants (14 atoms): 3 s on 4 vCPUs (AMD EPYC).", "Together these used 27 vCPU-hours."]}}